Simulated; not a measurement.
{"formula": "La4Sb2PN2", "space_group": "C2/m", "property": "relaxed structure and formation energy", "method": {"name": "r²SCAN+rVV10", "program": "dft"}, "notes": ["A learned potential took the relaxation's first steps, and DFT finished it. No distortion of lower symmetry was looked for, except any that an order of spins or orbitals brings, so the crystal may be unstable against one.", "The values with spin–orbit coupling rest on a further run, with no atom moved. All the others leave it out.", "The hull is built from a list of measured and predicted phases of these elements, in the same method. Most of those were relaxed by a learned potential and then loosely by DFT, which in a few left the potential's cell as it was.", "The states at the Fermi level are averaged over about 0.1 eV.", "A label such as La1 counts that element's sites, in the structure's order.", "Our list of phases has no other structure of this formula, so none was compared."], "values": {"formation_energy_eV_per_atom": -1.43, "energy_above_hull_meV_per_atom": 143, "cohesive_energy_eV_per_atom": 5.39, "band_gap_eV": 0.0, "states_at_fermi_level_per_eV_per_atom": 0.28, "unenhanced_sommerfeld_coefficient_mJ_per_K2_per_mol_of_atoms": 0.66, "density_g_per_cm3": 5.4, "volume_Å3_per_atom": 29.32, "magnetic_order": "none", "formation_energy_with_spin_orbit_eV_per_atom": -1.435, "band_gap_with_spin_orbit_eV": 0.0, "states_at_fermi_level_with_spin_orbit_per_eV_per_atom": 0.27, "dimensions_of_bonding": 3, "is_polar": false, "nearest_neighbours_Å": {"La–N": 2.25, "Sb–Sb": 2.77, "La–P": 2.93}, "neighbours": {"La1": "3 N (1 at 2.34 and 2 at 2.42 Å), 1 P at 3.14 Å, 2 Sb at 3.57 Å and 5 La (2 at 3.65 and 3 at 3.85 Å)", "La2": "1 N at 2.25 Å, 2 P at 2.93 Å, 4 Sb (2 at 3.48 and 2 at 3.58 Å) and 3 La at 3.85 Å", "Sb": "1 Sb at 2.77 Å and 6 La (2 at 3.48, 2 at 3.57 and 2 at 3.58 Å)", "P": "6 La (4 at 2.93 and 2 at 3.14 Å) [PLa₆ octahedron, angles 79 to 101°]", "N": "4 La (1 at 2.25, 1 at 2.34 and 2 at 2.42 Å) [NLa₄ tetrahedron, angles 100 to 121°]"}, "lowest_mixture_of_other_formulas": [{"formula": "La2SbN", "space_group": "P4/nmm", "share_of_atoms": 0.5, "formation_energy_eV_per_atom": -1.608, "structure_is_by_analogy": true}, {"formula": "LaSb", "space_group": "Fm-3m", "share_of_atoms": 0.194, "formation_energy_eV_per_atom": -1.52, "structure_is_from": "the Materials Project"}, {"formula": "La2P3N7", "space_group": "C2/c", "share_of_atoms": 0.167, "formation_energy_eV_per_atom": -1.328, "structure_is_by_analogy": true}, {"formula": "LaP", "space_group": "Fm-3m", "share_of_atoms": 0.139, "formation_energy_eV_per_atom": -1.819, "structure_is_from": "the Materials Project"}], "energy_above_that_mixture_meV_per_atom": 143}, "structure": {"cell": {"a": 15.939, "b": 4.214, "c": 8.933, "beta": 118.41}, "sites": [["La", "4i", 0.2214, 0, 0.1365], ["La", "4i", 0.4796, 0, 0.2081], ["Sb", "4i", 0.0974, 0, 0.5567], ["P", "2a", 0, 0, 0], ["N", "4i", 0.3236, 0, 0.016]], "relaxed_in": "r²SCAN+rVV10", "before_relaxation": {"source": "a calculated one from the Alexandria database", "space_group": "C2/m", "cell": {"a": 16.1, "b": 4.204, "c": 9.033, "beta": 118.42}, "sites": [["La", "4i", 0.2212, 0, 0.1342], ["La", "4i", 0.4786, 0, 0.2066], ["Sb", "4i", 0.0971, 0, 0.5538], ["P", "2a", 0, 0, 0], ["N", "4i", 0.3235, 0, 0.017]]}}, "notes_on_the_results": {"notes": ["Through its 1 P and 3 N, La1 shares edges with 4 La, and corners with 6 La (La–N/P–La 101 to 180°). Through its 2 P and 1 N, La2 shares edges with 3 La, and corners with 7 La (La–N/P–La 92 to 180°). That count leaves out Sb.", "The formation energy is relative to double hcp La, rhombohedral Sb, black P (measured enthalpies usually start from red P or else from white P, which lies higher) and N₂ molecules.", "No lower state came from starting with parallel spins."], "on_the_method": {"known_error": "On compounds with a large volume per atom in our tests, it missed measured formation enthalpies by 0.06 eV per atom and volumes by 1.7% on average. Its competing phases and elements may have used any of our builds. Put on one zero, their energies agreed within 0.13 meV per atom in nine of ten, but about one magnetic run in fifty ended in another state."}}, "run_times": {"relaxation_and_ground_state": ["The learned potential PET-MAD, first guess at the structure, which DFT may not use (9 atoms): 13 s on 4 vCPUs (AMD EPYC).", "r²SCAN+rVV10 single point, 2 runs (9 atoms): 12 s (120 k-points, light settings) and 19 s (48 k-points, spin-polarised) on 4 vCPUs (AMD EPYC).", "r²SCAN+rVV10 single point, 3 runs (9 atoms): from 8 s (120 k-points, spin-polarised, light settings) to 17 s (384 k-points) on 16 vCPUs (AMD EPYC), summing to 34 s.", "r²SCAN+rVV10 relaxation (9 atoms, 144 k-points, 6 steps): 14 s on 16 vCPUs (AMD EPYC).", "r²SCAN+rVV10 single point with band energies (9 atoms, 200 k-points, bands at 239 k-points): 25 s on 16 vCPUs (AMD EPYC).", "r²SCAN+rVV10 single point with density of states (9 atoms, 80 k-points, 640-point k-mesh for the density of states): 12 s on 16 vCPUs (AMD EPYC).", "r²SCAN+rVV10+SOC single point with density of states (9 atoms, 80 k-points, 640-point k-mesh for the density of states): 43 s on 16 vCPUs (AMD EPYC).", "Together these used 37 vCPU-minutes."]}}